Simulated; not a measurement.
{"formula": "NaSrAs", "space_group": "P-62m", "property": "large polarons", "method": {"name": "r²SCAN+rVV10, by Fröhlich's model and Feynman's solution of it, from the band masses, the Born charges and the vibrations at Γ, with the response to a field in r²SCAN", "program": "dft", "known_error": "In our tests on six simple semiconductors and halides, the electrons' coupling lay within 20% of the value that follows from measurements in five (listed by Devreese, arXiv:cond-mat/0004497) and was half of it in CuCl (whose measured phonon we took from memory), and holes, edges of d or f bands and compounds of Pb, Bi or Po weren't tested."}, "notes": ["Spin–orbit coupling is left out. Where an edge is made of the levels of As, other than s levels, it can change that carrier's mass severalfold, and the other values change with the mass.", "Masses are in electron masses, at the polar phonons' energy from each band edge, and α is the Fröhlich coupling. The model leaves out short-range forces, which can trap a carrier whatever its α.", "The remaining notes are on the crystal's structure and ground state.", "The gap in r²SCAN+rVV10 is typically 20 to 30% too narrow, by our tests."], "caution": "Some of these results are doubtful; see the notes after them.", "values": {"electron_frohlich_coupling": 0.704, "electron_polaron_binding_meV": 16, "electron_polaron_mass_m_e": 0.18, "hole_frohlich_coupling": 1.26, "hole_polaron_binding_meV": 29, "hole_polaron_mass_m_e": 0.53, "mean_longitudinal_polar_phonon_meV": 23}, "structure": {"cell": {"a": 7.79, "c": 4.57}, "sites": [["Na", "3f", 0.2416, 0, 0], ["Sr", "3g", 0.5842, 0, 0.5], ["As", "1b", 0, 0, 0.5], ["As", "2c", "1/3", "2/3", 0]], "relaxed_in": "r²SCAN+rVV10", "starting_structure": "a measured one from the Crystallography Open Database"}, "ground_state": {"method": "r²SCAN+rVV10", "program": "dft", "energy_above_hull_meV_per_atom": 0, "magnetic_order": "none"}, "notes_on_the_results": {"notes": ["ε∞ is 7.28 and ε₀ is 15.4, and 1/ε∞ − 1/ε₀, as a mean over directions, is 0.0724. The longitudinal polar modes that screen most lie between 19 and 27 meV.", "Electrons, at Γ: the conductivity mass is 0.16, and α uses ⟨√m⟩² = 0.16. Summed over the polar modes, α is 0.70, and with a mean phonon of 23 meV the length √(ħ/2mω) is 32.5 Å. The polaron is bound by 16.2 meV, and its mass is 0.18.", "Holes, at Γ: the conductivity mass is 0.38, and α uses ⟨√m⟩² = 0.50. Summed over the polar modes, α is 1.26, and with a mean phonon of 23 meV the length √(ħ/2mω) is 18.2 Å. The polaron is bound by 29.1 meV, and its mass is 0.53. With the band's anisotropy, the coupling adds to the polaron's mass, to first order, as α = 1.84 would in a round band. By direction and band, the masses run from about 0.13 to 1.3 or more, so one mass stands for them only roughly.", "Each band within 0.12 eV of an edge is calculated out to 0.4 Å⁻¹ from it, and interpolated smoothly between the calculated directions. The conductivity mass is from the carriers' mean squared speed in those bands, by Boltzmann's weights. Their kT is set to two fifths of the phonons' energy, so that a parabolic band's current would be carried at that energy.", "For the coupling and the range of masses, a band is taken as a parabola in each direction, which understates α and the polaron's mass where it flattens further out. Where it doesn't reach the phonons' energy, the parabola is fitted where it comes nearest to that, and is rough. In the coupling, a split-off band counts by its Boltzmann factor at 300 K, or is left out if it's over 0.04 eV away and flat in some direction. A polaron's mass is the conductivity mass times the factor that Feynman's whole solution gives for the ellipsoid that best fits its band.", "With so narrow a calculated gap, ε∞ and a light band's mass can be far off, and the polarons' values with them."]}, "run_times": {"this_property": ["r²SCAN+rVV10 finite-difference Γ-point phonons with their ground state (9 atoms, 112 k-points): 56 s on 16 vCPUs (AMD EPYC).", "r²SCAN DFPT permittivity and Born charges with their ground state (9 atoms, 112 k-points, 360-point k-mesh for the density and further k-points of its own for the field's response): 48 s on 16 vCPUs (AMD EPYC).", "r²SCAN+rVV10 single point with band energies (9 atoms, 45 k-points, bands at 42 k-points): 16 s on 4 vCPUs (AMD EPYC).", "Together these used 29 vCPU-minutes."]}}